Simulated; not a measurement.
{"material": "VPt on 6H-SiC(0001)", "family": "contacts to silicon carbide", "design": {"semiconductor": "6H-SiC", "face": "(0001)", "contact": "VPt"}, "name": "VPt on 6H-SiC(0001)", "semiconductor": "6H-SiC", "semiconductor_face": "(0001)", "contact": "VPt", "contact_structure": "relaxed from COD 1538690", "contact_space_group": "P4/mmm", "spin": "none, so any magnetic order is left out", "terminating_element": null, "segregated_element": null, "method": "Periodic cells of alternating semiconductor and contact, each with two interfaces and its own orientation of the contact, which takes the strain. The learned potential PET-MAD chose each cell's endings and arrangement. Our DFT code then relaxed all but the semiconductor's middle in r²SCAN (PAW, 480 eV). A barrier joins r²SCAN's Fermi level to the bulk's HSE06 band edges through the electrostatic potential in that middle, with spin–orbit coupling in the valence edge. It is the named face's, and the interface energy is the mean of that face's and the opposite one's. The interface energy is against the bulk semiconductor and the strained contact, whose strain energy is the learned potential's, at the chemical potentials given, which are in the middle of any range that is left free, and against the pure element for any added atoms. That with no reservoir has each cell at the potentials that favour it least, of those that the two crystals allow. A relaxation has settled once its forces are under 0.12 eV/Å and the next step promises under 0.03 eV, or once they are under 0.35 eV/Å and two steps have gained under 0.03 eV.", "check_against_measurements": {"summary": "This method failed its comparison with measurements on such contacts. Against 8 published barriers of cleanly laid or reacted contacts on bare 6H-SiC, it was 0.39 eV off (root mean square), and 0.18 eV too high on average. Seven more, on oxygen-covered 3C-SiC, were 0.71 eV too low. Over all 15, the difference between two contacts was 0.51 eV off, which is worse than the 0.41 eV of predicting none, and had the right sign in only 12 of 23 pairs that differ by 0.2 eV or more. Most compounds, and interface energies, are unchecked. The calculated gaps are 0.11 to 0.14 eV under the measured ones in Hara's thesis (Kyoto University). So these values are this method's, and aren't known to be a real contact's.", "properties": {}}, "notes": ["on this polar face the barrier is rough, as the potential's slope in the semiconductor's middle is followed in a straight line to the face", "every interface is clean and at 0 K; the search lets the outer 3 to 4 Å of each crystal mix, which for a reactive metal can take up most or all of the contact, as that may be only 11 Å thick", "the search is short and can miss the lowest arrangement, and the barriers have no image lowering or band bending", "the k-mesh is shifted to leave out the zone's centre, so states at a band's very edge aren't sampled; a negative barrier means that the Fermi level lies in the band, and its size is rough", "VASP supplied the band edges' small steps from the k-mesh to the true extrema, and the spin–orbit shift", "the search could add or remove outer atoms, so the element that meets the contact needn't be the one that usually ends this face"], "electron_barrier_eV": 1.53, "hole_barrier_eV": 1.38, "hse06_band_gap_eV": 2.91, "interface_energy_J_per_m2": 1.3, "interface_energy_with_no_reservoir_J_per_m2": 2.34, "values_are": "means over the cells", "cells_without_a_result": 0, "barrier_standard_error_eV": 0.22, "barrier_standard_error_is": "from these cells' scatter", "chemical_potentials_against_the_elements_eV": {"Si": -0.36, "C": -0.36, "V": -0.62, "Pt": -0.62}, "cells": [{"contact_face": "(101)", "contact_strains_percent": [-0.8, -2.3], "area_angstrom2": 24.6, "formula": "C24Pt13Si28V9", "electron_barrier_eV": 0.89, "hole_barrier_eV": 2.02, "interface_energy_J_per_m2": 1.28, "rough_electron_barrier_at_the_opposite_face_eV": 0.91, "k_mesh": [6, 6, 1], "largest_force_eV_per_angstrom": 0.117, "relaxation_settled": true, "thickest_mixed_layer_angstrom": 0.4, "contact_atoms": 22, "contact_atoms_over_3.6_angstrom_from_the_semiconductors": 13, "structure_from_the_learned_potential": {"lattice_angstrom": [[0.0, 5.329, 0.0], [-4.615, -2.664, 0.0], [0.78, 2.976, 35.262]], "species": ["Pt", "V", "V", "Pt", "Pt", "Pt", "Pt", "Si", "Si", "Si", "C", "C", "C", "Si", "Si", "Si", "C", "C", "C", "Si", "Si", "Si", "C", "C", "C", "Si", "Si", "Si", "C", "C", "C", "Si", "Si", "Si", "C", "C", "C", "Si", "Si", "Si", "C", "C", "C", "Si", "Si", "Si", "C", "C", "C", "Si", "Si", "Si", "C", "C", "C", "Si", "Si", "Si", "V", "Pt", "Pt", "Si", "Pt", "Pt", "V", "V", "V", "V", "Pt", "Pt", "V", "V", "Pt", "Pt"], "cartesian_positions_angstrom": [[-1.274, 1.158, -13.713], [-3.582, 2.418, -13.619], [-3.574, -0.146, -13.615], [-1.383, 3.812, -13.526], [-3.382, -1.54, -11.308], [-4.292, 1.13, -11.266], [-1.56, 0.537, -11.124], [-0.285, 1.975, -9.752], [-2.796, 1.98, -9.726], [-1.541, 4.084, -9.707], [-0.011, 1.784, -7.885], [-3.069, 1.783, -7.871], [-1.541, 4.422, -7.854], [-4.618, -2.663, -7.261], [-3.08, -0.001, -7.26], [-1.538, 2.66, -7.19], [-3.08, -0.0, -5.362], [-0.0, 0.002, -5.362], [-1.54, 2.662, -5.32], [0.003, 1.774, -4.713], [-1.539, 4.446, -4.716], [-3.082, 1.773, -4.714], [0.0, 1.776, -2.831], [-1.538, 4.441, -2.831], [-3.077, 1.776, -2.831], [-1.538, 0.888, -2.204], [-3.077, -1.776, -2.204], [0.0, 3.553, -2.204], [-1.538, 0.888, -0.317], [-3.077, -1.776, -0.317], [0.0, 3.553, -0.317], [-3.077, 0.0, 0.314], [0.0, 0.0, 0.314], [-1.538, 2.664, 0.314], [-3.077, 0.0, 2.206], [0.0, 0.0, 2.206], [-1.538, 2.664, 2.206], [-1.538, 0.888, 2.831], [-3.077, -1.776, 2.831], [0.0, 3.553, 2.831], [-1.541, 0.89, 4.723], [-3.074, -1.774, 4.723], [0.0, 3.55, 4.724], [0.0, 1.77, 5.346], [-1.532, 4.445, 5.348], [-3.083, 1.781, 5.347], [-4.614, -0.901, 7.239], [-3.086, 1.784, 7.242], [-1.528, 4.449, 7.246], [-1.537, 2.663, 7.844], [-3.079, 0.002, 7.844], [-4.613, 2.665, 7.906], [-1.538, 2.651, 9.711], [-3.086, -0.007, 9.712], [-0.002, 5.305, 9.891], [-4.618, -0.845, 10.387], [-1.605, 4.398, 10.396], [-3.016, 1.733, 10.408], [-4.576, -2.272, 12.476], [-2.039, 4.092, 12.683], [-2.538, 1.425, 12.747], [-4.596, 0.163, 12.84], [-0.626, 1.463, 14.837], [-0.561, 4.148, 14.981], [-2.944, 2.825, 15.015], [-2.921, 0.067, 15.038], [-4.43, 0.135, 17.18], [-4.43, 2.808, 17.179], [-2.123, 4.127, 17.2], [-2.109, 1.466, 17.151], [-1.247, 2.798, 19.425], [-1.248, 0.145, 19.407], [-3.57, -1.196, 19.475], [-3.534, 1.47, 19.417]]}, "structure_relaxed_in_r2scan": {"lattice_angstrom": [[0.0, 5.329, 0.0], [-4.615, -2.664, 0.0], [0.901, 2.938, 35.225]], "species": ["Pt", "V", "V", "Pt", "Pt", "Pt", "Pt", "Si", "Si", "Si", "C", "C", "C", "Si", "Si", "Si", "C", "C", "C", "Si", "Si", "Si", "C", "C", "C", "Si", "Si", "Si", "C", "C", "C", "Si", "Si", "Si", "C", "C", "C", "Si", "Si", "Si", "C", "C", "C", "Si", "Si", "Si", "C", "C", "C", "Si", "Si", "Si", "C", "C", "C", "Si", "Si", "Si", "V", "Pt", "Pt", "Si", "Pt", "Pt", "V", "V", "V", "V", "Pt", "Pt", "V", "V", "Pt", "Pt"], "cartesian_positions_angstrom": [[-1.458, 1.156, -13.751], [-3.72, 2.432, -13.581], [-3.768, -0.19, -13.577], [-1.517, 3.806, -13.537], [-3.353, -1.543, -11.28], [-4.283, 1.118, -11.292], [-1.518, 0.556, -11.147], [-0.26, 1.973, -9.737], [-2.777, 1.978, -9.736], [-1.509, 4.086, -9.714], [0.006, 1.783, -7.874], [-3.048, 1.784, -7.874], [-1.52, 4.423, -7.856], [-4.598, -2.664, -7.264], [-3.06, 0.0, -7.266], [-1.522, 2.663, -7.189], [-3.069, 0.0, -5.36], [0.01, 0.001, -5.358], [-1.53, 2.662, -5.318], [0.012, 1.774, -4.718], [-1.531, 4.446, -4.72], [-3.074, 1.774, -4.718], [0.0, 1.776, -2.831], [-1.538, 4.441, -2.831], [-3.077, 1.776, -2.831], [-1.538, 0.888, -2.204], [-3.077, -1.776, -2.204], [0.0, 3.553, -2.204], [-1.538, 0.888, -0.317], [-3.077, -1.776, -0.317], [0.0, 3.553, -0.317], [-3.077, 0.0, 0.314], [0.0, 0.0, 0.314], [-1.538, 2.664, 0.314], [-3.077, 0.0, 2.206], [0.0, 0.0, 2.206], [-1.538, 2.664, 2.206], [-1.538, 0.888, 2.831], [-3.077, -1.776, 2.831], [0.0, 3.553, 2.831], [-1.543, 0.899, 4.72], [-3.076, -1.765, 4.72], [-0.002, 3.559, 4.722], [-0.002, 1.779, 5.346], [-1.535, 4.456, 5.349], [-3.085, 1.792, 5.347], [-4.618, -0.884, 7.235], [-3.09, 1.8, 7.24], [-1.535, 4.465, 7.243], [-1.54, 2.682, 7.848], [-3.085, 0.022, 7.852], [-4.619, 2.683, 7.91], [-1.537, 2.686, 9.708], [-3.092, 0.031, 9.717], [-0.006, 5.345, 9.9], [-4.623, -0.806, 10.38], [-1.62, 4.429, 10.42], [-3.01, 1.772, 10.434], [-4.594, -2.369, 12.393], [-2.066, 4.027, 12.702], [-2.569, 1.367, 12.774], [-4.624, 0.09, 12.818], [-0.602, 1.404, 14.785], [-0.517, 4.091, 14.974], [-2.892, 2.8, 14.988], [-2.887, -0.042, 15.008], [-4.426, 0.092, 17.165], [-4.41, 2.752, 17.152], [-2.12, 4.076, 17.187], [-2.09, 1.411, 17.121], [-1.238, 2.742, 19.375], [-1.244, 0.116, 19.365], [-3.57, -1.244, 19.453], [-3.544, 1.421, 19.364]]}}, {"contact_face": "(001)", "contact_strains_percent": [0.3, -0.8], "area_angstrom2": 57.4, "formula": "C56Pt31Si64V24", "electron_barrier_eV": 1.7, "hole_barrier_eV": 1.21, "interface_energy_J_per_m2": 1.33, "rough_electron_barrier_at_the_opposite_face_eV": 0.62, "k_mesh": [6, 4, 1], "largest_force_eV_per_angstrom": 0.111, "relaxation_settled": true, "thickest_mixed_layer_angstrom": 0.2, "contact_atoms": 55, "contact_atoms_over_3.6_angstrom_from_the_semiconductors": 36, "structure_from_the_learned_potential": {"lattice_angstrom": [[0.0, 5.329, 0.0], [-10.768, -2.664, 0.0], [2.119, 1.246, 36.083]], "species": ["V", "V", "V", "V", "V", "V", "V", "V", "Pt", "Pt", "Pt", "Pt", "Pt", "Pt", "Pt", "Pt", "Si", "Si", "Si", "Si", "Si", "Si", "Si", "C", "C", "C", "C", "C", "C", "C", "Si", "Si", "Si", "Si", "Si", "Si", "Si", "C", "C", "C", "C", "C", "C", "C", "Si", "Si", "Si", "Si", "Si", "Si", "Si", "C", "C", "C", "C", "C", "C", "C", "Si", "Si", "Si", "Si", "Si", "Si", "Si", "C", "C", "C", "C", "C", "C", "C", "Si", "Si", "Si", "Si", "Si", "Si", "Si", "C", "C", "C", "C", "C", "C", "C", "Si", "Si", "Si", "Si", "Si", "Si", "Si", "C", "C", "C", "C", "C", "C", "C", "Si", "Si", "Si", "Si", "Si", "Si", "Si", "C", "C", "C", "C", "C", "C", "C", "Si", "Si", "Si", "Si", "Si", "Si", "Si", "C", "C", "C", "C", "C", "C", "C", "Si", "Si", "Si", "Si", "Si", "Si", "Si", "Pt", "Pt", "Pt", "Pt", "Pt", "Pt", "Pt", "Si", "V", "V", "V", "V", "V", "V", "V", "V", "Pt", "Pt", "Pt", "Pt", "Pt", "Pt", "Pt", "Pt", "V", "V", "V", "V", "V", "V", "V", "V", "Pt", "Pt", "Pt", "Pt", "Pt", "Pt", "Pt", "Pt"], "cartesian_positions_angstrom": [[-8.772, -0.905, -13.636], [-8.776, 1.804, -13.618], [-0.772, 4.443, -13.612], [-0.813, 1.719, -13.599], [-3.452, 1.766, -13.571], [-3.44, 4.436, -13.556], [-6.123, 1.791, -13.532], [-6.102, -0.832, -13.528], [-10.128, 0.392, -11.955], [-7.566, 3.225, -11.716], [-4.715, 3.159, -11.644], [-2.131, 0.357, -11.636], [-1.997, 3.002, -11.351], [-4.796, 0.522, -11.311], [-7.543, 0.609, -11.226], [-10.249, -2.261, -11.17], [-3.239, 1.705, -9.856], [-6.174, 1.992, -9.816], [-1.159, 4.504, -9.775], [-9.286, 1.498, -9.745], [-0.057, 2.161, -9.746], [-7.337, -1.031, -9.591], [-5.018, -1.025, -9.584], [-3.101, 1.771, -7.947], [-1.508, 4.473, -7.913], [-6.156, 1.765, -7.901], [-0.023, 1.8, -7.88], [-9.206, 1.758, -7.868], [-4.595, -0.903, -7.798], [-7.718, -0.91, -7.788], [-1.56, 2.681, -7.276], [-3.057, 0.006, -7.266], [-10.747, -2.646, -7.252], [-4.619, 2.64, -7.228], [-9.246, -0.004, -7.213], [-7.69, 2.636, -7.213], [-6.158, -0.0, -7.203], [-9.238, -0.001, -5.334], [-6.156, 0.005, -5.328], [-7.69, 2.653, -5.333], [-3.068, 0.006, -5.368], [-4.616, 2.654, -5.345], [0.006, 0.007, -5.36], [-1.553, 2.671, -5.374], [-0.009, 1.781, -4.718], [-7.696, -0.892, -4.709], [-9.233, 1.775, -4.708], [-4.609, -0.888, -4.719], [-6.153, 1.775, -4.701], [-1.536, 4.445, -4.724], [-3.075, 1.776, -4.716], [0.0, 1.776, -2.831], [-7.692, -0.888, -2.831], [-9.23, 1.776, -2.831], [-4.615, -0.888, -2.831], [-6.153, 1.776, -2.831], [-1.538, 4.441, -2.831], [-3.077, 1.776, -2.831], [-1.538, 0.888, -2.204], [-9.23, -1.776, -2.204], [0.0, 3.553, -2.204], [-6.153, 3.553, -2.204], [-7.692, 0.888, -2.204], [-3.077, 3.553, -2.204], [-4.615, 0.888, -2.204], [-1.538, 0.888, -0.317], [-9.23, -1.776, -0.317], [0.0, 3.553, -0.317], [-6.153, 3.553, -0.317], [-7.692, 0.888, -0.317], [-3.077, 3.553, -0.317], [-4.615, 0.888, -0.317], [-9.23, 0.0, 0.314], [-6.153, 0.0, 0.314], [-7.692, 2.664, 0.314], [-3.077, 0.0, 0.314], [-4.615, 2.664, 0.314], [0.0, 0.0, 0.314], [-1.538, 2.664, 0.314], [-9.23, 0.0, 2.206], [-6.153, 0.0, 2.206], [-7.692, 2.664, 2.206], [-3.077, 0.0, 2.206], [-4.615, 2.664, 2.206], [0.0, 0.0, 2.206], [-1.538, 2.664, 2.206], [-1.538, 0.888, 2.831], [-9.23, -1.776, 2.831], [0.0, 3.553, 2.831], [-6.153, 3.553, 2.831], [-7.692, 0.888, 2.831], [-3.077, 3.553, 2.831], [-4.615, 0.888, 2.831], [-1.538, 0.888, 4.719], [-9.23, -1.776, 4.719], [0.0, 3.553, 4.722], [-6.153, 3.554, 4.718], [-7.691, 0.889, 4.72], [-3.077, 3.554, 4.72], [-4.616, 0.889, 4.718], [-0.0, 1.774, 5.35], [-7.692, -0.888, 5.346], [-9.23, 1.778, 5.35], [-4.616, -0.887, 5.347], [-6.153, 1.778, 5.347], [-1.538, 4.442, 5.35], [-3.077, 1.777, 5.345], [-3.077, 1.779, 7.232], [-7.692, -0.886, 7.232], [-6.149, 1.777, 7.234], [-10.768, -0.894, 7.24], [-4.619, -0.886, 7.234], [-1.54, 4.443, 7.24], [-9.228, 1.779, 7.24], [-9.231, -0.0, 7.863], [-7.684, 2.668, 7.861], [-3.084, 0.004, 7.862], [-1.538, 2.664, 7.864], [-6.157, 0.003, 7.867], [-4.612, 2.667, 7.867], [-10.768, 2.659, 7.882], [-9.236, -0.006, 9.753], [-1.535, 2.659, 9.754], [-3.103, 0.002, 9.758], [-7.669, 2.666, 9.758], [-6.17, 0.001, 9.766], [-4.602, 2.665, 9.767], [-10.77, 2.642, 9.796], [-9.192, 1.757, 10.412], [-1.577, 4.423, 10.413], [-10.768, -0.894, 10.415], [-7.704, -0.89, 10.415], [-3.065, 1.774, 10.417], [-4.635, -0.894, 10.427], [-6.136, 1.768, 10.432], [-8.288, 1.7, 12.713], [-2.414, 4.366, 12.725], [-5.45, 1.704, 12.755], [-5.258, -0.96, 12.758], [-2.686, 1.705, 12.777], [-8.029, -0.96, 12.779], [-10.743, -0.95, 12.817], [-10.733, 1.672, 12.868], [-6.725, 0.376, 14.655], [-3.982, 3.043, 14.656], [-6.729, 3.023, 14.658], [-3.978, 0.356, 14.66], [-9.428, -2.294, 14.737], [-1.279, 0.37, 14.738], [-9.421, 0.349, 14.749], [-1.286, 3.014, 14.751], [-2.66, 1.696, 16.64], [-5.351, 1.698, 16.61], [-8.039, 1.696, 16.65], [-10.737, 1.695, 16.72], [-2.665, 4.361, 16.653], [-5.352, -0.966, 16.612], [-8.044, -0.969, 16.642], [-10.737, -0.97, 16.71], [-4.02, 3.026, 18.585], [-6.677, 3.027, 18.588], [-9.37, -2.307, 18.611], [-1.35, 0.359, 18.617], [-4.022, 0.367, 18.587], [-6.677, 0.365, 18.587], [-9.37, 0.36, 18.612], [-1.35, 3.028, 18.614], [-2.666, 1.698, 20.564], [-5.346, 1.701, 20.559], [-8.045, 1.693, 20.529], [-10.743, 1.687, 20.559], [-2.669, 4.363, 20.569], [-5.341, -0.965, 20.534], [-8.043, -0.973, 20.558], [-10.744, -0.977, 20.531]]}, "structure_relaxed_in_r2scan": {"lattice_angstrom": [[0.0, 5.329, 0.0], [-10.768, -2.664, 0.0], [2.121, 1.285, 36.039]], "species": ["V", "V", "V", "V", "V", "V", "V", "V", "Pt", "Pt", "Pt", "Pt", "Pt", "Pt", "Pt", "Pt", "Si", "Si", "Si", "Si", "Si", "Si", "Si", "C", "C", "C", "C", "C", "C", "C", "Si", "Si", "Si", "Si", "Si", "Si", "Si", "C", "C", "C", "C", "C", "C", "C", "Si", "Si", "Si", "Si", "Si", "Si", "Si", "C", "C", "C", "C", "C", "C", "C", "Si", "Si", "Si", "Si", "Si", "Si", "Si", "C", "C", "C", "C", "C", "C", "C", "Si", "Si", "Si", "Si", "Si", "Si", "Si", "C", "C", "C", "C", "C", "C", "C", "Si", "Si", "Si", "Si", "Si", "Si", "Si", "C", "C", "C", "C", "C", "C", "C", "Si", "Si", "Si", "Si", "Si", "Si", "Si", "C", "C", "C", "C", "C", "C", "C", "Si", "Si", "Si", "Si", "Si", "Si", "Si", "C", "C", "C", "C", "C", "C", "C", "Si", "Si", "Si", "Si", "Si", "Si", "Si", "Pt", "Pt", "Pt", "Pt", "Pt", "Pt", "Pt", "Si", "V", "V", "V", "V", "V", "V", "V", "V", "Pt", "Pt", "Pt", "Pt", "Pt", "Pt", "Pt", "Pt", "V", "V", "V", "V", "V", "V", "V", "V", "Pt", "Pt", "Pt", "Pt", "Pt", "Pt", "Pt", "Pt"], "cartesian_positions_angstrom": [[-8.784, -0.965, -13.623], [-8.773, 1.841, -13.594], [-0.782, 4.437, -13.613], [-0.814, 1.65, -13.586], [-3.445, 1.742, -13.539], [-3.447, 4.4, -13.534], [-6.127, 1.764, -13.497], [-6.122, -0.865, -13.492], [-10.149, 0.386, -12.015], [-7.53, 3.213, -11.675], [-4.728, 3.127, -11.561], [-2.116, 0.318, -11.679], [-1.978, 2.956, -11.34], [-4.784, 0.5, -11.361], [-7.564, 0.595, -11.273], [-10.227, -2.286, -11.219], [-3.226, 1.671, -9.865], [-6.193, 1.948, -9.853], [-1.155, 4.497, -9.78], [-9.329, 1.448, -9.737], [0.007, 2.171, -9.757], [-7.318, -0.971, -9.567], [-5.046, -0.952, -9.559], [-3.102, 1.771, -7.957], [-1.505, 4.473, -7.915], [-6.159, 1.778, -7.92], [-0.024, 1.794, -7.881], [-9.204, 1.766, -7.861], [-4.589, -0.898, -7.783], [-7.728, -0.901, -7.77], [-1.555, 2.678, -7.284], [-3.049, 0.008, -7.266], [-10.746, -2.646, -7.251], [-4.618, 2.644, -7.236], [-9.257, 0.004, -7.205], [-7.693, 2.646, -7.215], [-6.159, 0.002, -7.206], [-9.24, 0.001, -5.326], [-6.154, 0.011, -5.327], [-7.686, 2.656, -5.331], [-3.064, 0.01, -5.365], [-4.616, 2.654, -5.348], [0.007, 0.006, -5.356], [-1.552, 2.674, -5.375], [-0.01, 1.78, -4.718], [-7.695, -0.888, -4.71], [-9.231, 1.777, -4.709], [-4.607, -0.886, -4.723], [-6.152, 1.777, -4.701], [-1.535, 4.446, -4.725], [-3.074, 1.778, -4.718], [0.0, 1.776, -2.831], [-7.692, -0.888, -2.831], [-9.23, 1.776, -2.831], [-4.615, -0.888, -2.831], [-6.153, 1.776, -2.831], [-1.538, 4.441, -2.831], [-3.077, 1.776, -2.831], [-1.538, 0.888, -2.204], [-9.23, -1.776, -2.204], [0.0, 3.553, -2.204], [-6.153, 3.553, -2.204], [-7.692, 0.888, -2.204], [-3.077, 3.553, -2.204], [-4.615, 0.888, -2.204], [-1.538, 0.888, -0.317], [-9.23, -1.776, -0.317], [0.0, 3.553, -0.317], [-6.153, 3.553, -0.317], [-7.692, 0.888, -0.317], [-3.077, 3.553, -0.317], [-4.615, 0.888, -0.317], [-9.23, 0.0, 0.314], [-6.153, 0.0, 0.314], [-7.692, 2.664, 0.314], [-3.077, 0.0, 0.314], [-4.615, 2.664, 0.314], [0.0, 0.0, 0.314], [-1.538, 2.664, 0.314], [-9.23, 0.0, 2.206], [-6.153, 0.0, 2.206], [-7.692, 2.664, 2.206], [-3.077, 0.0, 2.206], [-4.615, 2.664, 2.206], [0.0, 0.0, 2.206], [-1.538, 2.664, 2.206], [-1.538, 0.888, 2.831], [-9.23, -1.776, 2.831], [0.0, 3.553, 2.831], [-6.153, 3.553, 2.831], [-7.692, 0.888, 2.831], [-3.077, 3.553, 2.831], [-4.615, 0.888, 2.831], [-1.537, 0.887, 4.714], [-9.229, -1.778, 4.714], [0.001, 3.55, 4.718], [-6.153, 3.551, 4.714], [-7.691, 0.888, 4.716], [-3.075, 3.553, 4.716], [-4.613, 0.886, 4.714], [0.001, 1.772, 5.347], [-7.69, -0.889, 5.344], [-9.23, 1.776, 5.349], [-4.616, -0.89, 5.347], [-6.15, 1.774, 5.347], [-1.536, 4.441, 5.349], [-3.075, 1.776, 5.344], [-3.074, 1.775, 7.226], [-7.69, -0.89, 7.225], [-6.145, 1.774, 7.232], [-10.766, -0.899, 7.231], [-4.619, -0.891, 7.231], [-1.538, 4.44, 7.237], [-9.226, 1.775, 7.237], [-9.229, -0.007, 7.86], [-7.68, 2.665, 7.861], [-3.084, 0.0, 7.86], [-1.534, 2.658, 7.861], [-6.156, -0.001, 7.87], [-4.607, 2.663, 7.872], [-10.765, 2.655, 7.885], [-9.231, -0.013, 9.744], [-1.528, 2.652, 9.744], [-3.099, 0.002, 9.752], [-7.662, 2.666, 9.754], [-6.166, -0.003, 9.768], [-4.595, 2.661, 9.77], [-10.764, 2.639, 9.805], [-9.179, 1.748, 10.395], [-1.581, 4.414, 10.395], [-10.764, -0.892, 10.413], [-7.703, -0.893, 10.417], [-3.057, 1.77, 10.417], [-4.631, -0.899, 10.427], [-6.13, 1.763, 10.431], [-8.335, 1.698, 12.735], [-2.39, 4.367, 12.735], [-5.481, 1.71, 12.785], [-5.247, -0.953, 12.785], [-2.711, 1.705, 12.808], [-8.02, -0.963, 12.81], [-10.749, -0.952, 12.817], [-10.746, 1.651, 12.887], [-6.729, 0.39, 14.632], [-3.996, 3.051, 14.633], [-6.741, 3.033, 14.642], [-3.977, 0.366, 14.636], [-9.419, -2.265, 14.733], [-1.299, 0.399, 14.731], [-9.411, 0.333, 14.746], [-1.325, 2.997, 14.742], [-2.676, 1.706, 16.651], [-5.362, 1.707, 16.614], [-8.041, 1.7, 16.635], [-10.745, 1.698, 16.697], [-2.679, 4.371, 16.638], [-5.358, -0.956, 16.605], [-8.044, -0.964, 16.655], [-10.746, -0.967, 16.673], [-4.017, 3.038, 18.574], [-6.688, 3.033, 18.578], [-9.393, -2.303, 18.589], [-1.35, 0.359, 18.599], [-4.017, 0.376, 18.581], [-6.686, 0.378, 18.576], [-9.386, 0.369, 18.593], [-1.346, 3.036, 18.593], [-2.672, 1.708, 20.542], [-5.346, 1.716, 20.546], [-8.046, 1.696, 20.492], [-10.752, 1.686, 20.545], [-2.673, 4.372, 20.547], [-5.343, -0.951, 20.497], [-8.049, -0.969, 20.529], [-10.754, -0.977, 20.495]]}}, {"contact_face": "(100)", "contact_strains_percent": [-0.8, -1.0], "area_angstrom2": 41.0, "formula": "C40Pt24Si45V20", "electron_barrier_eV": 1.84, "hole_barrier_eV": 1.07, "interface_energy_J_per_m2": 1.53, "rough_electron_barrier_at_the_opposite_face_eV": 0.84, "k_mesh": [6, 4, 1], "largest_force_eV_per_angstrom": 0.115, "relaxation_settled": true, "thickest_mixed_layer_angstrom": 0.0, "contact_atoms": 44, "contact_atoms_over_3.6_angstrom_from_the_semiconductors": 32, "structure_from_the_learned_potential": {"lattice_angstrom": [[0.0, 5.329, 0.0], [-7.692, -2.664, 0.0], [-2.0, -1.476, 37.525]], "species": ["Pt", "Pt", "Pt", "Pt", "V", "V", "V", "V", "Pt", "Pt", "Pt", "Pt", "Si", "Si", "Si", "Si", "Si", "C", "C", "C", "C", "C", "Si", "Si", "Si", "Si", "Si", "C", "C", "C", "C", "C", "Si", "Si", "Si", "Si", "Si", "C", "C", "C", "C", "C", "Si", "Si", "Si", "Si", "Si", "C", "C", "C", "C", "C", "Si", "Si", "Si", "Si", "Si", "C", "C", "C", "C", "C", "Si", "Si", "Si", "Si", "Si", "C", "C", "C", "C", "C", "Si", "Si", "Si", "Si", "Si", "C", "C", "C", "C", "C", "Si", "Si", "Si", "Si", "Si", "C", "C", "C", "C", "C", "Si", "Si", "Si", "Si", "Si", "Pt", "Pt", "Pt", "Pt", "V", "V", "V", "V", "Pt", "Pt", "Pt", "Pt", "V", "V", "V", "V", "Pt", "Pt", "Pt", "Pt", "V", "V", "V", "V", "Pt", "Pt", "Pt", "Pt", "V", "V", "V", "V"], "cartesian_positions_angstrom": [[-3.348, 0.512, -14.026], [-7.26, 0.537, -14.008], [-3.358, 3.173, -13.984], [-7.231, -2.123, -13.967], [-5.288, -0.716, -12.89], [-5.302, 1.753, -12.874], [-1.458, 4.546, -12.794], [-1.465, 1.838, -12.741], [-3.206, 0.312, -11.248], [-7.497, 0.716, -11.234], [-3.846, 3.009, -11.139], [-6.657, -1.968, -11.097], [-1.713, 4.163, -9.942], [-4.954, -0.654, -9.8], [-5.82, 1.592, -9.764], [-0.354, 1.754, -9.608], [-2.627, 1.794, -9.575], [-1.556, 4.429, -7.968], [-4.648, -0.89, -7.914], [-6.122, 1.781, -7.895], [-7.685, -0.86, -7.795], [-3.068, 1.769, -7.79], [-0.0, 5.318, -7.289], [-3.087, -0.021, -7.263], [-4.612, 2.676, -7.241], [-6.146, 0.012, -7.213], [-1.535, 2.686, -7.18], [-6.148, 0.004, -5.335], [-3.077, -0.013, -5.363], [-4.619, 2.67, -5.35], [-0.005, -0.009, -5.377], [-1.539, 2.677, -5.316], [0.002, 1.772, -4.718], [-4.613, -0.888, -4.712], [-6.156, 1.78, -4.717], [-1.538, 4.447, -4.709], [-3.081, 1.773, -4.718], [0.0, 1.776, -2.831], [-4.615, -0.888, -2.831], [-6.153, 1.776, -2.831], [-1.538, 4.441, -2.831], [-3.077, 1.776, -2.831], [-1.538, 0.888, -2.204], [-6.153, -1.776, -2.204], [0.0, 3.553, -2.204], [-3.077, 3.553, -2.204], [-4.615, 0.888, -2.204], [-1.538, 0.888, -0.317], [-6.153, -1.776, -0.317], [0.0, 3.553, -0.317], [-3.077, 3.553, -0.317], [-4.615, 0.888, -0.317], [-6.153, 0.0, 0.314], [-3.077, 0.0, 0.314], [-4.615, 2.664, 0.314], [0.0, 0.0, 0.314], [-1.538, 2.664, 0.314], [-6.153, 0.0, 2.206], [-3.077, 0.0, 2.206], [-4.615, 2.664, 2.206], [0.0, 0.0, 2.206], [-1.538, 2.664, 2.206], [-1.538, 0.888, 2.831], [-6.153, -1.776, 2.831], [0.0, 3.553, 2.831], [-3.077, 3.553, 2.831], [-4.615, 0.888, 2.831], [-1.538, 0.891, 4.712], [-6.151, -1.779, 4.72], [0.0, 3.556, 4.721], [-3.077, 3.556, 4.721], [-4.617, 0.886, 4.719], [0.003, 1.775, 5.34], [-4.616, -0.889, 5.357], [-6.152, 1.775, 5.356], [-1.538, 4.449, 5.347], [-3.079, 1.775, 5.34], [-7.691, -0.893, 7.22], [-3.078, 1.771, 7.219], [-1.538, 4.455, 7.233], [-6.148, 1.775, 7.253], [-4.621, -0.889, 7.253], [-1.538, 2.667, 7.821], [-7.685, 2.671, 7.88], [-3.084, 0.006, 7.88], [-4.597, 2.658, 7.883], [-6.172, -0.007, 7.884], [-1.539, 2.677, 9.668], [-4.564, 2.647, 9.782], [-6.206, -0.017, 9.784], [-3.096, 0.002, 9.788], [-7.675, 2.666, 9.789], [-1.539, 4.423, 10.368], [-4.654, -0.901, 10.42], [-6.113, 1.765, 10.422], [-0.094, 1.769, 10.454], [-2.983, 1.769, 10.454], [-1.539, 1.71, 12.541], [-1.535, 4.372, 12.688], [-5.51, 1.724, 12.688], [-5.242, -0.94, 12.688], [-7.297, 0.355, 14.008], [-3.454, 3.021, 14.012], [-7.303, -2.25, 14.014], [-3.448, 0.413, 14.018], [-1.529, 1.719, 15.347], [-1.529, 4.382, 15.39], [-5.357, 1.718, 15.401], [-5.391, -0.946, 15.4], [-7.298, 0.384, 16.717], [-3.451, 3.048, 16.723], [-7.299, -2.282, 16.716], [-3.45, 0.382, 16.722], [-5.375, -0.948, 18.098], [-1.524, 1.717, 18.078], [-5.381, 1.716, 18.102], [-1.525, 4.381, 18.099], [-7.299, 0.381, 19.442], [-3.451, 3.047, 19.428], [-7.297, -2.281, 19.441], [-3.451, 0.382, 19.428], [-5.367, -0.946, 20.783], [-1.538, 1.712, 20.78], [-5.369, 1.717, 20.795], [-1.534, 4.377, 20.796], [-7.3, 0.375, 22.108], [-3.45, 3.046, 22.11], [-7.301, -2.278, 22.102], [-3.45, 0.378, 22.134]]}, "structure_relaxed_in_r2scan": {"lattice_angstrom": [[0.0, 5.329, 0.0], [-7.692, -2.664, 0.0], [-1.995, -1.476, 37.514]], "species": ["Pt", "Pt", "Pt", "Pt", "V", "V", "V", "V", "Pt", "Pt", "Pt", "Pt", "Si", "Si", "Si", "Si", "Si", "C", "C", "C", "C", "C", "Si", "Si", "Si", "Si", "Si", "C", "C", "C", "C", "C", "Si", "Si", "Si", "Si", "Si", "C", "C", "C", "C", "C", "Si", "Si", "Si", "Si", "Si", "C", "C", "C", "C", "C", "Si", "Si", "Si", "Si", "Si", "C", "C", "C", "C", "C", "Si", "Si", "Si", "Si", "Si", "C", "C", "C", "C", "C", "Si", "Si", "Si", "Si", "Si", "C", "C", "C", "C", "C", "Si", "Si", "Si", "Si", "Si", "C", "C", "C", "C", "C", "Si", "Si", "Si", "Si", "Si", "Pt", "Pt", "Pt", "Pt", "V", "V", "V", "V", "Pt", "Pt", "Pt", "Pt", "V", "V", "V", "V", "Pt", "Pt", "Pt", "Pt", "V", "V", "V", "V", "Pt", "Pt", "Pt", "Pt", "V", "V", "V", "V"], "cartesian_positions_angstrom": [[-3.368, 0.524, -14.04], [-7.247, 0.54, -14.022], [-3.369, 3.186, -13.992], [-7.22, -2.124, -13.969], [-5.294, -0.705, -12.859], [-5.296, 1.757, -12.841], [-1.467, 4.557, -12.785], [-1.467, 1.839, -12.76], [-3.243, 0.362, -11.252], [-7.46, 0.694, -11.259], [-3.79, 3.052, -11.126], [-6.697, -1.978, -11.106], [-1.706, 4.156, -9.987], [-4.96, -0.68, -9.791], [-5.811, 1.597, -9.774], [-0.348, 1.796, -9.601], [-2.635, 1.788, -9.555], [-1.557, 4.416, -7.99], [-4.652, -0.894, -7.905], [-6.114, 1.773, -7.898], [-7.687, -0.86, -7.787], [-3.066, 1.764, -7.773], [-0.0, 5.316, -7.303], [-3.084, -0.029, -7.268], [-4.614, 2.67, -7.236], [-6.144, 0.007, -7.207], [-1.535, 2.677, -7.175], [-6.145, 0.004, -5.33], [-3.075, -0.017, -5.362], [-4.619, 2.669, -5.346], [-0.006, -0.012, -5.38], [-1.538, 2.676, -5.312], [0.004, 1.771, -4.72], [-4.61, -0.891, -4.71], [-6.156, 1.779, -4.717], [-1.538, 4.445, -4.709], [-3.082, 1.771, -4.719], [0.0, 1.776, -2.831], [-4.615, -0.888, -2.831], [-6.153, 1.776, -2.831], [-1.538, 4.441, -2.831], [-3.077, 1.776, -2.831], [-1.538, 0.888, -2.204], [-6.153, -1.776, -2.204], [0.0, 3.553, -2.204], [-3.077, 3.553, -2.204], [-4.615, 0.888, -2.204], [-1.538, 0.888, -0.317], [-6.153, -1.776, -0.317], [0.0, 3.553, -0.317], [-3.077, 3.553, -0.317], [-4.615, 0.888, -0.317], [-6.153, 0.0, 0.314], [-3.077, 0.0, 0.314], [-4.615, 2.664, 0.314], [0.0, 0.0, 0.314], [-1.538, 2.664, 0.314], [-6.153, 0.0, 2.206], [-3.077, 0.0, 2.206], [-4.615, 2.664, 2.206], [0.0, 0.0, 2.206], [-1.538, 2.664, 2.206], [-1.538, 0.888, 2.831], [-6.153, -1.776, 2.831], [0.0, 3.553, 2.831], [-3.077, 3.553, 2.831], [-4.615, 0.888, 2.831], [-1.538, 0.889, 4.707], [-6.15, -1.782, 4.715], [0.002, 3.552, 4.717], [-3.078, 3.552, 4.717], [-4.617, 0.882, 4.715], [0.003, 1.771, 5.339], [-4.617, -0.892, 5.355], [-6.15, 1.772, 5.356], [-1.538, 4.447, 5.342], [-3.079, 1.771, 5.339], [-7.691, -0.898, 7.214], [-3.076, 1.766, 7.214], [-1.537, 4.451, 7.224], [-6.146, 1.768, 7.249], [-4.621, -0.896, 7.249], [-1.538, 2.664, 7.813], [-7.683, 2.663, 7.875], [-3.083, -0.002, 7.875], [-4.594, 2.651, 7.879], [-6.173, -0.014, 7.879], [-1.538, 2.678, 9.663], [-4.564, 2.643, 9.783], [-6.203, -0.021, 9.784], [-3.089, -0.007, 9.783], [-7.676, 2.658, 9.782], [-1.537, 4.418, 10.37], [-4.645, -0.901, 10.41], [-6.12, 1.764, 10.411], [-0.094, 1.765, 10.43], [-2.982, 1.764, 10.431], [-1.53, 1.714, 12.57], [-1.531, 4.376, 12.713], [-5.521, 1.74, 12.695], [-5.24, -0.924, 12.695], [-7.291, 0.386, 14.005], [-3.467, 3.051, 14.003], [-7.306, -2.257, 14.006], [-3.444, 0.4, 13.997], [-1.531, 1.73, 15.363], [-1.53, 4.395, 15.419], [-5.351, 1.728, 15.414], [-5.401, -0.937, 15.412], [-7.301, 0.396, 16.713], [-3.449, 3.06, 16.709], [-7.304, -2.274, 16.717], [-3.452, 0.391, 16.713], [-5.368, -0.942, 18.094], [-1.533, 1.724, 18.076], [-5.376, 1.723, 18.099], [-1.535, 4.388, 18.105], [-7.302, 0.386, 19.424], [-3.452, 3.055, 19.428], [-7.3, -2.274, 19.426], [-3.452, 0.388, 19.422], [-5.374, -0.943, 20.78], [-1.532, 1.72, 20.778], [-5.373, 1.72, 20.792], [-1.535, 4.385, 20.798], [-7.307, 0.391, 22.141], [-3.449, 3.054, 22.158], [-7.298, -2.282, 22.135], [-3.448, 0.384, 22.177]]}}, {"contact_face": "(001)", "contact_strains_percent": [2.9, -5.3], "area_angstrom2": 49.2, "formula": "C54Pt28Si60V21", "electron_barrier_eV": 1.68, "hole_barrier_eV": 1.22, "interface_energy_J_per_m2": 1.07, "rough_electron_barrier_at_the_opposite_face_eV": 1.07, "k_mesh": [4, 4, 1], "largest_force_eV_per_angstrom": 0.101, "relaxation_settled": true, "thickest_mixed_layer_angstrom": 0.2, "contact_atoms": 49, "contact_atoms_over_3.6_angstrom_from_the_semiconductors": 31, "structure_from_the_learned_potential": {"lattice_angstrom": [[-6.153, 0.0, 0.0], [1.538, -7.993, 0.0], [-2.909, 0.741, 38.841]], "species": ["V", "V", "V", "V", "V", "V", "V", "Pt", "Pt", "Pt", "Pt", "Pt", "Pt", "Pt", "Si", "Si", "Si", "Pt", "Si", "Si", "C", "C", "C", "C", "C", "C", "Si", "Si", "Si", "Si", "Si", "Si", "C", "C", "C", "C", "C", "C", "Si", "Si", "Si", "Si", "Si", "Si", "C", "C", "C", "C", "C", "C", "Si", "Si", "Si", "Si", "Si", "Si", "C", "C", "C", "C", "C", "C", "Si", "Si", "Si", "Si", "Si", "Si", "C", "C", "C", "C", "C", "C", "Si", "Si", "Si", "Si", "Si", "Si", "C", "C", "C", "C", "C", "C", "Si", "Si", "Si", "Si", "Si", "Si", "C", "C", "C", "C", "C", "C", "Si", "Si", "Si", "Si", "Si", "Si", "C", "C", "C", "C", "C", "C", "Si", "Si", "Si", "Si", "Si", "Si", "C", "C", "C", "C", "C", "C", "Si", "Si", "Si", "Si", "Si", "Si", "Pt", "Pt", "Pt", "Pt", "Pt", "Pt", "Si", "V", "V", "V", "V", "V", "V", "V", "Pt", "Pt", "Pt", "Pt", "Pt", "Pt", "Pt", "V", "V", "V", "V", "V", "V", "V", "Pt", "Pt", "Pt", "Pt", "Pt", "Pt", "Pt"], "cartesian_positions_angstrom": [[0.391, -7.755, -16.244], [-3.47, -6.451, -16.24], [-0.971, -5.258, -16.231], [-3.704, -0.99, -16.172], [0.101, -1.998, -16.132], [-4.692, -4.116, -16.13], [-2.329, -3.146, -16.064], [-1.551, -7.093, -14.646], [0.838, -5.944, -14.442], [-1.758, -1.383, -14.199], [-5.492, -0.169, -14.052], [-0.474, -3.685, -13.982], [-2.922, -4.932, -13.776], [-4.218, -2.519, -13.772], [-0.052, -1.758, -12.405], [-4.771, -4.494, -12.375], [-2.808, -7.032, -12.28], [-0.324, -7.161, -12.283], [-3.007, -1.327, -12.172], [-1.234, -4.938, -12.143], [0.0, -1.778, -10.475], [-4.624, -4.443, -10.469], [-3.085, -7.077, -10.388], [-3.056, -1.766, -10.372], [-1.516, -4.475, -10.368], [-0.015, -7.114, -10.223], [-3.073, -3.564, -9.827], [0.01, -3.55, -9.792], [-4.624, -0.876, -9.789], [-4.632, -6.215, -9.77], [-1.518, -0.884, -9.727], [-1.54, -6.238, -9.664], [-3.08, -3.559, -7.916], [0.006, -3.551, -7.9], [-4.623, -0.887, -7.896], [-4.611, -6.205, -7.869], [-1.53, -0.907, -7.848], [-1.555, -6.215, -7.81], [-4.612, -2.665, -7.256], [-1.539, -2.678, -7.244], [-4.615, -7.988, -7.233], [0.002, -5.326, -7.229], [-3.079, -0.01, -7.226], [-3.088, -5.32, -7.22], [-3.082, -5.322, -5.335], [-4.615, -2.664, -5.358], [0.0, -5.326, -5.341], [-1.54, -2.673, -5.352], [-3.079, -0.006, -5.341], [0.0, 0.002, -5.344], [-4.617, -6.215, -4.715], [0.001, -3.552, -4.719], [-1.541, -6.217, -4.72], [-3.079, -3.55, -4.716], [-4.617, -0.89, -4.718], [-1.538, -0.893, -4.72], [-4.615, -6.217, -2.831], [0.0, -3.553, -2.831], [-1.538, -6.217, -2.831], [-3.077, -3.553, -2.831], [-4.615, -0.888, -2.831], [-1.538, -0.888, -2.831], [0.0, -7.105, -2.204], [-1.538, -4.441, -2.204], [-3.077, -7.105, -2.204], [-4.615, -4.441, -2.204], [0.0, -1.776, -2.204], [-3.077, -1.776, -2.204], [0.0, -7.105, -0.317], [-1.538, -4.441, -0.317], [-3.077, -7.105, -0.317], [-4.615, -4.441, -0.317], [0.0, -1.776, -0.317], [-3.077, -1.776, -0.317], [-3.077, -5.329, 0.314], [-4.615, -2.664, 0.314], [0.0, -5.329, 0.314], [-1.538, -2.664, 0.314], [-3.077, 0.0, 0.314], [0.0, 0.0, 0.314], [-3.077, -5.329, 2.206], [-4.615, -2.664, 2.206], [0.0, -5.329, 2.206], [-1.538, -2.664, 2.206], [-3.077, 0.0, 2.206], [0.0, 0.0, 2.206], [0.0, -7.105, 2.831], [-1.538, -4.441, 2.831], [-3.077, -7.105, 2.831], [-4.615, -4.441, 2.831], [0.0, -1.776, 2.831], [-3.077, -1.776, 2.831], [-0.002, -7.106, 4.719], [-1.538, -4.442, 4.72], [-3.076, -7.105, 4.718], [-4.615, -4.44, 4.717], [0.002, -1.774, 4.722], [-3.075, -1.776, 4.718], [-4.616, -6.217, 5.344], [0.001, -3.552, 5.347], [-1.539, -6.218, 5.351], [-3.077, -3.552, 5.346], [-4.611, -0.886, 5.352], [-1.539, -0.888, 5.352], [-4.619, -6.217, 7.228], [-3.081, -3.549, 7.231], [0.002, -3.551, 7.233], [-4.607, -0.882, 7.242], [-1.538, -0.89, 7.242], [-1.542, -6.216, 7.241], [-3.086, -5.324, 7.858], [-0.001, -5.328, 7.864], [-1.539, -2.671, 7.864], [-6.15, 0.001, 7.864], [-4.617, -2.659, 7.87], [-3.069, 0.004, 7.888], [-6.142, 0.003, 9.75], [0.002, -5.328, 9.756], [-3.1, -5.311, 9.75], [-1.533, -2.688, 9.76], [-4.619, -2.644, 9.768], [-1.512, -7.98, 9.807], [-1.493, -0.917, 10.407], [-1.55, -6.167, 10.407], [-4.619, -6.22, 10.415], [0.017, -3.556, 10.425], [-3.083, -3.538, 10.432], [-4.608, -0.87, 10.434], [-1.98, -5.44, 12.717], [-1.004, -1.553, 12.723], [0.323, -3.999, 12.774], [-3.309, -3.0, 12.774], [-4.599, -6.401, 12.811], [-4.555, -0.602, 12.824], [-0.719, -7.488, 12.927], [-1.493, -3.497, 14.673], [-3.916, -4.655, 14.703], [-5.222, -2.35, 14.705], [-2.794, -1.2, 14.792], [-0.189, -5.785, 14.798], [-2.62, -6.912, 14.808], [-0.365, -0.078, 14.815], [-4.449, -6.344, 16.746], [-2.037, -5.2, 16.733], [0.379, -4.067, 16.704], [-4.681, -0.647, 16.743], [-0.719, -7.492, 16.786], [-3.358, -2.928, 16.702], [-0.942, -1.794, 16.728], [-2.588, -6.916, 18.724], [-0.176, -5.771, 18.722], [-3.921, -4.642, 18.71], [-2.802, -1.219, 18.703], [-0.383, -0.067, 18.708], [-1.501, -3.51, 18.696], [-5.225, -2.368, 18.694], [-4.456, -6.358, 20.702], [-2.039, -5.196, 20.698], [0.385, -4.056, 20.681], [-4.685, -0.662, 20.692], [-0.72, -7.502, 20.7], [-3.354, -2.915, 20.657], [-0.942, -1.789, 20.633]]}, "structure_relaxed_in_r2scan": {"lattice_angstrom": [[-6.153, 0.0, 0.0], [1.538, -7.993, 0.0], [-2.921, 0.756, 38.79]], "species": ["V", "V", "V", "V", "V", "V", "V", "Pt", "Pt", "Pt", "Pt", "Pt", "Pt", "Pt", "Si", "Si", "Si", "Pt", "Si", "Si", "C", "C", "C", "C", "C", "C", "Si", "Si", "Si", "Si", "Si", "Si", "C", "C", "C", "C", "C", "C", "Si", "Si", "Si", "Si", "Si", "Si", "C", "C", "C", "C", "C", "C", "Si", "Si", "Si", "Si", "Si", "Si", "C", "C", "C", "C", "C", "C", "Si", "Si", "Si", "Si", "Si", "Si", "C", "C", "C", "C", "C", "C", "Si", "Si", "Si", "Si", "Si", "Si", "C", "C", "C", "C", "C", "C", "Si", "Si", "Si", "Si", "Si", "Si", "C", "C", "C", "C", "C", "C", "Si", "Si", "Si", "Si", "Si", "Si", "C", "C", "C", "C", "C", "C", "Si", "Si", "Si", "Si", "Si", "Si", "C", "C", "C", "C", "C", "C", "Si", "Si", "Si", "Si", "Si", "Si", "Pt", "Pt", "Pt", "Pt", "Pt", "Pt", "Si", "V", "V", "V", "V", "V", "V", "V", "Pt", "Pt", "Pt", "Pt", "Pt", "Pt", "Pt", "V", "V", "V", "V", "V", "V", "V", "Pt", "Pt", "Pt", "Pt", "Pt", "Pt", "Pt"], "cartesian_positions_angstrom": [[0.4, -7.748, -16.216], [-3.479, -6.49, -16.213], [-0.943, -5.308, -16.21], [-3.71, -0.957, -16.172], [0.095, -1.999, -16.118], [-4.669, -4.148, -16.132], [-2.31, -3.16, -16.054], [-1.559, -7.103, -14.608], [0.851, -5.948, -14.403], [-1.766, -1.385, -14.203], [-5.509, -0.188, -14.036], [-0.445, -3.681, -13.978], [-2.902, -4.904, -13.839], [-4.206, -2.523, -13.807], [-0.039, -1.77, -12.401], [-4.738, -4.492, -12.39], [-2.817, -7.012, -12.284], [-0.34, -7.141, -12.282], [-3.003, -1.342, -12.175], [-1.274, -4.917, -12.143], [-0.008, -1.78, -10.477], [-4.631, -4.446, -10.48], [-3.085, -7.075, -10.391], [-3.059, -1.766, -10.376], [-1.526, -4.472, -10.362], [-0.014, -7.111, -10.217], [-3.08, -3.562, -9.828], [0.005, -3.551, -9.791], [-4.627, -0.872, -9.791], [-4.632, -6.215, -9.771], [-1.523, -0.88, -9.728], [-1.541, -6.236, -9.67], [-3.082, -3.557, -7.914], [0.007, -3.551, -7.899], [-4.622, -0.884, -7.897], [-4.61, -6.204, -7.87], [-1.529, -0.906, -7.85], [-1.555, -6.213, -7.814], [-4.613, -2.662, -7.258], [-1.54, -2.676, -7.248], [-4.615, -7.986, -7.239], [0.003, -5.325, -7.235], [-3.077, -0.006, -7.231], [-3.087, -5.318, -7.223], [-3.082, -5.32, -5.336], [-4.615, -2.661, -5.359], [0.002, -5.322, -5.345], [-1.541, -2.67, -5.353], [-3.08, -0.002, -5.342], [0.002, 0.006, -5.348], [-4.616, -6.213, -4.714], [-0.0, -3.551, -4.719], [-1.539, -6.213, -4.719], [-3.079, -3.551, -4.715], [-4.617, -0.889, -4.717], [-1.537, -0.89, -4.721], [-4.615, -6.217, -2.831], [0.0, -3.553, -2.831], [-1.538, -6.217, -2.831], [-3.077, -3.553, -2.831], [-4.615, -0.888, -2.831], [-1.538, -0.888, -2.831], [0.0, -7.105, -2.204], [-1.538, -4.441, -2.204], [-3.077, -7.105, -2.204], [-4.615, -4.441, -2.204], [0.0, -1.776, -2.204], [-3.077, -1.776, -2.204], [0.0, -7.105, -0.317], [-1.538, -4.441, -0.317], [-3.077, -7.105, -0.317], [-4.615, -4.441, -0.317], [0.0, -1.776, -0.317], [-3.077, -1.776, -0.317], [-3.077, -5.329, 0.314], [-4.615, -2.664, 0.314], [0.0, -5.329, 0.314], [-1.538, -2.664, 0.314], [-3.077, 0.0, 0.314], [0.0, 0.0, 0.314], [-3.077, -5.329, 2.206], [-4.615, -2.664, 2.206], [0.0, -5.329, 2.206], [-1.538, -2.664, 2.206], [-3.077, 0.0, 2.206], [0.0, 0.0, 2.206], [0.0, -7.105, 2.831], [-1.538, -4.441, 2.831], [-3.077, -7.105, 2.831], [-4.615, -4.441, 2.831], [0.0, -1.776, 2.831], [-3.077, -1.776, 2.831], [-0.002, -7.105, 4.718], [-1.539, -4.439, 4.72], [-3.077, -7.104, 4.717], [-4.615, -4.439, 4.714], [0.002, -1.773, 4.721], [-3.076, -1.774, 4.717], [-4.616, -6.214, 5.345], [0.002, -3.55, 5.348], [-1.54, -6.216, 5.352], [-3.079, -3.549, 5.347], [-4.611, -0.883, 5.354], [-1.54, -0.886, 5.353], [-4.618, -6.214, 7.227], [-3.082, -3.545, 7.231], [0.003, -3.548, 7.234], [-4.606, -0.878, 7.245], [-1.538, -0.886, 7.244], [-1.543, -6.213, 7.243], [-3.088, -5.318, 7.861], [-0.0, -5.324, 7.866], [-1.539, -2.668, 7.865], [-6.15, 0.007, 7.869], [-4.616, -2.653, 7.877], [-3.068, 0.009, 7.896], [-6.144, 0.009, 9.754], [-0.001, -5.323, 9.758], [-3.105, -5.305, 9.753], [-1.536, -2.682, 9.758], [-4.621, -2.639, 9.775], [-1.514, -7.974, 9.822], [-1.491, -0.916, 10.407], [-1.555, -6.158, 10.401], [-4.623, -6.217, 10.415], [0.013, -3.554, 10.428], [-3.084, -3.531, 10.425], [-4.616, -0.868, 10.441], [-1.953, -5.458, 12.756], [-1.017, -1.552, 12.759], [0.32, -3.988, 12.797], [-3.298, -3.03, 12.794], [-4.575, -6.386, 12.828], [-4.56, -0.635, 12.846], [-0.705, -7.492, 12.938], [-1.498, -3.5, 14.65], [-3.926, -4.673, 14.689], [-5.223, -2.355, 14.693], [-2.805, -1.218, 14.79], [-0.168, -5.781, 14.798], [-2.626, -6.934, 14.798], [-0.352, -0.069, 14.805], [-4.448, -6.346, 16.746], [-2.037, -5.209, 16.722], [0.377, -4.071, 16.716], [-4.679, -0.656, 16.732], [-0.717, -7.496, 16.768], [-3.36, -2.939, 16.698], [-0.943, -1.799, 16.704], [-2.594, -6.935, 18.702], [-0.163, -5.772, 18.702], [-3.917, -4.632, 18.693], [-2.807, -1.235, 18.678], [-0.386, -0.082, 18.681], [-1.498, -3.502, 18.665], [-5.225, -2.36, 18.681], [-4.457, -6.362, 20.656], [-2.032, -5.203, 20.635], [0.386, -4.058, 20.656], [-4.692, -0.668, 20.662], [-0.726, -7.51, 20.654], [-3.354, -2.919, 20.633], [-0.944, -1.797, 20.595]]}}], "notes_on_the_results": {"notes": ["the search could add or remove atoms at the chemical potentials given, as if from a reservoir, and the interface energy includes what that gained; had the two crystals been their only source, with pure elements left over, the same cells would give 2.34 J/m², or less if those elements reacted in turn"]}, "run_times": ["structure search with the learned potential PET-MAD, 6 runs (74 to 175 atoms): 520 to 1,357 s each on 16 vCPUs (AMD EPYC, Intel Xeon).", "r²SCAN relaxation in our DFT code, 4 runs (74 to 175 atoms): 115 to 273 s each on 16 vCPUs (AMD EPYC, Intel Xeon).", "r²SCAN single point in our DFT code (74 atoms): 238 s on 16 vCPUs (AMD EPYC).", "r²SCAN single point in our DFT code, 3 runs (129 to 175 atoms): 136 to 429 s each on 16 vCPUs (AMD EPYC, Intel Xeon)."]}